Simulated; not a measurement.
{"formula": "NdMoBO6", "space_group": "P2_1/c", "property": "elastic stiffness", "method": {"name": "r²SCAN, from the stresses under strains of about 1% with the atoms relaxed, at 0 K", "program": "our DFT code", "known_error": "In our tests of r²SCAN on semiconductors and insulators without moments, the bulk modulus was typically 6% from the measured one (167 crystals), and the shear modulus 4%, mostly too high (57)."}, "notes": ["The constants are the independent ones, in Voigt's notation, with x along a and y in the plane of a and b.", "The first three moduli are a polycrystal's, as Hill's means of Reuss's and Voigt's bounds, and they give the sound speeds and the Debye temperature. The hydrostatic bulk modulus is a single crystal's, in the limit of zero pressure. The minimum conductivity is Cahill's estimate of what vibrations alone would carry in the same solid fully disordered, at high temperature, and isn't the crystal's.", "An elastically stable crystal can still have unstable vibrations.", "With 4f held in the core, any softening from those electrons' order or their response to a strain is left out. In our tests on 19 such crystals of trivalent lanthanides, eight of them elements, the bulk modulus was typically 4% from the measured one.", "The remaining notes are on the crystal's structure and ground state.", "Nd is calculated as trivalent, with its 4f electrons held in the core, so their moment and levels are left out. Its PAW file is pslibrary's, regenerated with an added f projector that was set by agreement with VASP.", "The gap in r²SCAN is usually too narrow, but the 4f levels that are left out, above all Pr's and Tb's, can really lie inside a wide gap, and make the real one narrower still."], "values": {"bulk_modulus_GPa": 84.7, "shear_modulus_GPa": 39.7, "young_modulus_GPa": 103, "poisson_ratio": 0.3, "elastically_stable": true, "elastic_constants_GPa": {"C11": 169, "C12": 23.5, "C13": 71.9, "C22": 124, "C23": 75.1, "C33": 177, "C44": 53.2, "C55": 36.6, "C66": 24.7, "C15": 9.3, "C25": 12.3, "C35": -2.5, "C46": -0.9}, "density_g_per_cm3": 5.13, "hydrostatic_bulk_modulus_GPa": 79.3, "bulk_modulus_bounds_GPa": [79.3, 90.1], "shear_modulus_bounds_GPa": [36.4, 42.9], "universal_anisotropy_index": 1.0, "bulk_over_shear_modulus": 2.14, "young_moduli_along_x_y_z_GPa": [136, 86.1, 107], "linear_compressibilities_along_x_y_z_per_TPa": [4.86, 7.16, 0.58], "longitudinal_sound_speed_km_per_s": 5.18, "transverse_sound_speed_km_per_s": 2.78, "mean_sound_speed_km_per_s": 3.1, "debye_temperature_K": 398, "minimum_lattice_thermal_conductivity_W_per_m_K": 1.1}, "structure": {"cell": {"a": 10.204, "b": 4.137, "c": 11.905, "beta": 116.6}, "sites": [["Nd", "4e", 0.1958, 0.2073, 0.0292], ["Mo", "4e", 0.3541, 0.6981, 0.8167], ["B", "4e", 0.0024, 0.6654, 0.8088], ["O", "4e", 0.0016, 0.7274, 0.4137], ["O", "4e", 0.0321, 0.1609, 0.3012], ["O", "4e", 0.2627, 0.7162, 0.4108], ["O", "4e", 0.2572, 0.7128, 0.1488], ["O", "4e", 0.3369, 0.2231, 0.2999], ["O", "4e", 0.4572, 0.2263, 0.1076]], "relaxed_in": "r²SCAN", "starting_structure": "a measured one from the Crystallography Open Database"}, "ground_state": {"method": "r²SCAN", "program": "our DFT code", "energy_above_hull_meV_per_atom": 14, "magnetic_order_without_4f_moments": "none"}, "run_times": {"this_property": ["Our DFT code, r²SCAN relaxation in a fixed cell for the elastic constants, 5 runs (36 atoms, 48 k-points): from 77 s (4 steps) to 3.6 min (8 steps) on 4 vCPUs, summing to 11 min.", "Our DFT code, r²SCAN relaxation in a fixed cell for the elastic constants, 2 runs (36 atoms, 48 k-points, 7 steps): 5 to 6 s each on one H100 GPU.", "Our DFT code, r²SCAN relaxation in a fixed cell for the elastic constants, 2 runs (36 atoms, 48 k-points, 7 steps): 47 to 55 s each on 16 vCPUs (AMD EPYC).", "Together these used 73 vCPU-minutes and 11 s of an H100."]}}